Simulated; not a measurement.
{"step": "Si2H6* → 2 SiH3*", "covered_by": "F*, 12 in the cell, or 12.3 a nm²", "face": "CsCl-type RuSi(110)", "about": "Part of a network of reactions for the thermal atomic layer deposition of RuSi on itself. The slab was cut from the crystal at rev-vdW-DF2's lattice (a = 2.931 Å), and is 6.3 Å thick, with its lowest 50% of atoms held and Ru and Si outermost. In rev-vdW-DF2 it had the lowest surface energy of 8 endings of 5 low-index faces that aren't polar, each in its smallest cell, at chemical potentials midway between those of the film's equilibria with its two neighbouring solids. In rev-vdW-DF2's tests of this slab with Cl, CO and an adatom, a finer k-mesh than the energies' moved an energy of adsorption by up to 0.03 eV (1.5%), a wider cell (where the site was the same) by 0.02 eV (1.1%), and more held layers by 0.04 eV (2.2%), where the percentages are of those energies' mean size. The film is taken to be this form of the crystal, though it may grow in another, or be amorphous.", "method": "Plane-wave PAW DFT in our DFT code. rev-vdW-DF2 made the structures and vibrations, from starts that learned potentials proposed, and r²SCAN+rVV10, optB88-vdW and RPBE are single points on those structures. optB88-vdW is close kin to rev-vdW-DF2, so their agreement shows little. RPBE has no dispersion, so it binds large fragments too weakly, to the slab and to each other. A star marks what is adsorbed. Energies are electronic, with no zero-point energy unless they say so. PET-MAD ran with D3 dispersion. The slab is Ru32Si32, with its lowest 32 atoms held, in a cell of 0.97 nm² by 25 Å, with a dipole correction. Its k-mesh is 2×2 shifted for structures and 3×3 for energies, which are extrapolated from a Gaussian smearing of 0.2 eV. Each energy had a search for lower electronic states. rev-vdW-DF2's also tested for a magnet, and the other methods have spin only where it found one. In a bond or a structure the slab's atoms are marked (s) and the layer's (l), and z is from the slab's highest atom under the layer alone. Atoms count as bonded within 1.22 times the sum of their covalent radii plus 0.1 Å, and hollows of different stacking aren't told apart. Wavenumbers are with the slab held still, so by the reduced mass the stretch of a bond to one of its atoms is too low, by up to about half where that atom is much the lighter. The layer is held still too, so the stretch of a heavy atom's bond to one of its light atoms can be several times too low. The layer's copies are spectators, and whatever the equation names is added to them. Every structure has that same count, which stay whole on the slab but are arranged anew, and its energy is taken against the layer alone, as its own search arranged it, which needn't be the lowest way. What is added can squeeze the spectators into the rest of a small cell, which can cost more than on a wide face at this coverage. Only a metal atom that is added, bare or in a complex, may bond to spectators, and not if one of its ligands is their like. Any other bond to one counts as another species, and so as another step. Whether such a layer would form, or last at a process's temperature, isn't tested here. Each reactant and product is at its lowest found, in a cell of its own with the whole layer. But Si2H6* was sought by landing the free molecule, so a lower form may lie behind a barrier. A path may pass through such a form, and the values still count from the given one.", "the_layer_alone_in_rev-vdW-DF2": {"copies_by_their_bonds": {"F to 1 Si": 10, "F to 1 Ru and 1 Si": 2}, "it_rebuilds_the_face": "It moves atoms of the slab by up to about 1.7 Å."}, "search": "The learned potential PET-MAD began 36 scans and 80 guesses with the bonds half made, tried tops in 64 further arrangements of the spectators, and refined the lowest.", "known_errors": ["Against 15 barriers of small molecules on Ru, Rh, Ir and NiAl, derived from measurements (three are those of functionals that match molecular beams, one of them RPBE), the mean absolute error was 0.41 eV (46% of the mean size) in rev-vdW-DF2, 0.50 (55%) in r²SCAN+rVV10, 0.35 (39%) in optB88-vdW and 0.16 (18%) in RPBE. On average rev-vdW-DF2 put the 7 from the gas 0.56 eV (77%) too low, the 5 splittings on the surface 0.29 eV (31%) too low and the 3 recombinations 0.28 eV (22%) too high. In rev-vdW-DF2, 29 differences between them of over 0.2 eV (0.87 on average) were 58% off, and 86% had the right sign. So rev-vdW-DF2 missed our pass mark (0.2 eV and 25%, with differences under 50% off and 85% right in sign). RPBE met it. Trends between faces are barely tested. No measured case had a halogen, a precursor or a large ligand, or was on Mo or a silicide.", "That check is of clean faces. Among spectators only two values were checked, water's binding among O on Ru and CO's barrier to burning among O on Rh (with 0.44 of a layer, against the measured 0.5), and the mean absolute error was 0.18 eV (20% of the mean size) in rev-vdW-DF2, 0.33 (37%) in r²SCAN+rVV10, 0.18 (21%) in optB88-vdW and 0.27 (30%) in RPBE. These are too few for a pass.", "A lower arrangement may exist. A fragment that is no step's reactant has seldom had such a start.", "Of 161 random states and tops on covered faces, a search twice as long from another seed found one lower by over 0.1 eV for 29 (18%), by 1.12 eV at most, and only a higher one for 25. It found one for 1 of the 2 that had none.", "In 14 random cases with no spin in the narrower cells, VASP's r²SCAN+rVV10 gave the saddles' heights over their two ends within 0.008 eV of this program's on average (1.0% of their mean size), and 0.04 eV at worst."], "outcome": "Its barrier is unknown, which doesn't show that the step is slow. The search with the potential found no path from these reactants to these products. That may mean that the layer leaves it no room or reacts with it, or only that the search failed.", "reaction_energy_eV": {"covered": {"rev-vdW-DF2": -0.54, "r²SCAN+rVV10": -1.16, "optB88-vdW": 0.24, "RPBE": 0.69, "range": "1.85 eV, 281% of their mean size (1.40 eV without RPBE)", "signs": "differ"}}, "notes": ["Si2H6* is bound differently on the clean face (Si to 2 Ru (×2); H to 1 Ru (×2)), so the two faces' values are of unlike states."], "doubts": ["Some of these results are doubtful; see the notes after them."], "notes_on_the_results": {"doubts": ["Si2H6*, with the layer, moves an atom of the slab by about 2.19 Å, so it doesn't simply lie on the face as that was cut.", "In rev-vdW-DF2 1 of 5 starts of Si2H6* didn't stay as they were. The lowest of those moved an atom of the surface by 2.3 Å, 0.16 eV above the given state.", "On PET-MAD 45 of 112 starts of Si2H6* broke up, so it may split where it reaches the slab, as most of those starts put it in a ready hole in the layer. Its state is only the lowest that stayed whole.", "On PET-MAD 32 of 40 starts of Si2H6* on the clean face broke up, so it may split as it lands. Its state is only the lowest that stayed whole.", "SiH3*, with the layer, moves an atom of the slab by about 2.1 Å, so it doesn't simply lie on the face as that was cut."]}, "run_times": ["a search for a fragment's layers with the learned potential PET-MAD (84 atoms): 1,757 s on 16 vCPUs (AMD EPYC).", "anneals by molecular dynamics, and relaxations with a learned potential, and not DFT (76 atoms): 115 s on one shared H100.", "relaxations with a learned potential, and not DFT (76 atoms): 3 s on one shared H100.", "rev-vdW-DF2 relaxation of a slab in our DFT code, 4 runs (76 atoms): 64 to 122 s each on 16 vCPUs (AMD EPYC).", "rev-vdW-DF2 single point on a slab in our DFT code, with a search for lower electronic states (76 atoms): 317 s on 16 vCPUs (AMD EPYC).", "a search for a fragment's poses with the learned potential PET-MAD (72 atoms): 243 s on 16 vCPUs (AMD EPYC).", "a search for a step's saddles with the learned potential PET-MAD, 2 runs (72 to 84 atoms): 1,078 to 2,117 s each on 16 vCPUs (AMD EPYC).", "a search for a fragment's poses among spectators with the learned potential PET-MAD (84 atoms): 1,429 s on 16 vCPUs (AMD EPYC)."]}